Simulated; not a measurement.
{"film": "amorphous InGaZnO₄ of low density (5.24 g/cm³)", "defect": "an oxygen vacancy", "series": "Oxygen vacancies in amorphous InGaZnO₄ of low density (5.24 g/cm³), from site to site", "method": "Plane-wave PAW DFT in our DFT code, at the one k-point (¼, ¼, ¼) and at the film's own fixed lattice. r²SCAN found the structures, with the middle of a smooth cutoff at 330 eV in the searches and then at 540 eV. HSE06, DD-PBE0 and HISS are single points at those structures, at 510 eV. DD-PBE0 has 1/ε∞ = 0.307 of exact exchange, by the film's calculated ε∞, and HISS is a double range-separated hybrid. An even number of electrons was relaxed without spin, and then tested for a lower magnetic state in r²SCAN, but in the hybrids only at saddles with a narrow gap. \"HSE06, relaxed\" is no single point, but has each structure converged again in HSE06. At each charge DFT relaxed starting structures about the site, and for a full shell that stayed there a learned potential proposed more. The lowest form at the site was taken, which needn't be the lowest in the cell. Where hops were searched, it then settled, step by step, into any lower minimum that it reaches with its electrons kept, either over less than 0.2 eV or, if that minimum is no hop away, by a way no higher than its lowest hop. Values are for the settled form unless they say otherwise. A vacancy lies at that O site of the perfect film which is left over when all O are matched to those by the least movement, so it can move while trapped electrons stay on some of the same metals. An ionised one often settles at another site, and its main level then includes that move. Annealing, which wasn't done, would let an ionised one find lower sites and the glass close up further about it, and so raise its levels. A formation energy has the Fermi level at the conduction edge, counts O from ½O₂ and H from ½H₂ at rest, and has Kumagai and Oba's correction for a charge's images. A level (q/q′) is the Fermi level at which those charges tie. Levels are counted from the same method's conduction edge in the perfect cell, with its atoms at rest, so a negative one is in the gap and a positive one in the band. That edge is at Γ, from a 2×2×2 mesh. Electrons that spread over more than a quarter of the atoms are the band's, and give no value. Atoms' shares and charges, lengths and harmonic wavenumbers are r²SCAN's. A free energy adds the ideal gas and three modes for each atom that comes or goes, and no other change in the film's vibrations or edges. To see whether the glass itself had relaxed, each full shell's form was undone, with any missing O put back in the best of up to 25 holes. A form one hop away wasn't, and may include such a gain. It's the end of one of the lowest few hops, and others may end lower. In, Ga and Zn count as bonded to O within 2.65, 2.35 and 2.5 Å, and to H within 2.45, 2.2 and 2.25. A bond to O is broken or made if it passes that by 0.15 Å on both sides. Coordinates are in Å from the O, the vacant site, the H or the middle of two H.", "film's_making": "The film is modelled by 8 cubic, periodic and stoichiometric cells of 168 atoms, with no surface and no hydrogen of their own. A learned potential cooled each from a melt, at 10 K/ps from 1,900 to 700 K, in a swollen box that it then released, which left it less dense, with wider voids. r²SCAN relaxed the cells to zero pressure, though a cube keeps a shear stress of about 1 GPa, and aged them: it put a vacancy (neutral, and +2) or a proton at each O, or a hydride beside each metal atom, relaxed, undid that and relaxed again, and kept any form that was over 0.04 eV lower with no O–O or metal–metal bond. A wider search can still find lower ones. A sputtered or ALD film isn't made so, and its structure may differ.", "known_errors": "At 34 sites r²SCAN's search was repeated with twice the effort and another seed. Of their 60 forms, 49 kept their energy within 0.05 eV. Seven came out lower, by up to 0.4 eV (about 30% of r²SCAN's gap), and four higher, by up to 0.75. Forms in five compositions were relaxed again in cells eight times as large, in r²SCAN at the lower cutoff and with no new search. Some bare vacancies then gave their electrons to the band, and fell by 0.4 to 1.5 eV (30% of r²SCAN's gap or more), so the small cell can hold forms that a film wouldn't. They were all three neutral ones whose filled level lay within 0.3 eV of the conduction edge, three of 13 from there to 0.7, and seven of nine at +1 within 0.6, but none of 13 deeper forms. With electrons kept at the defect, 39 levels moved by 0.05 eV (root mean square; 4% of that gap), and 81 formation energies by 0.06, but 20 others, in which more than five atoms move over 0.5 Å, by 0.18 (15%). At the same structures, 16 r²SCAN levels differed in VASP by 0.04 eV, and 40 formation energies by 0.07 (root mean squares; 3 and 5% of the gap). From each method's conduction edge, 29 levels lay on average 0.57 eV higher in r²SCAN than in the RPA with G₀W₀'s edge, and 0.40 higher in HSE06 (19 and 14% of G₀W₀'s gap). DD-PBE0's and HISS's differed from the RPA's by 2 and 5% of it (root mean squares), though their gaps are 17% wider. Where the ionised vacancy barely stays at its site, how far it settles depends on the search. ", "lab_check": "We found no measured thermodynamic level or formation energy of this defect in an amorphous film, so those and their trends with composition are unchecked. In crystalline ZnO, each method makes the vacancy deep, with no stable +1 charge, as is observed. Its filled level's depth there was 32% (1.0 eV) less than its absorption peak's energy in HSE06, which misses our bar of 0.8 eV, and 9 to 11% less in DD-PBE0 and HISS. With no bar set, 53 neutral vacancies' filled levels in amorphous InGaZnO₄ were compared with the mean optical depths of states in two sorts of transistor, which were put down to vacancies only by comparison with DFT. On average HSE06's were 17 and 31% too shallow, DD-PBE0's 36 and 13% too deep, and HISS's within 15%. HSE06's gap of amorphous InGaZnO₄ is 21% under measured ones, and DD-PBE0's and HISS's are 8 to 9% over.", "cell": {"atoms": "In24 Ga24 Zn24 O96", "side_Å": 13.11, "film's_density_g/cm³": 5.24}, "site": "cell 2, site 87 (In2Zn), an O that was chosen at random, apart from its cell's others", "that_O_in_the_perfect_film": {"its_metals_(and_how_many_O_each_has)": "Zn at 2.00 Å (5 O), In at 2.04 Å (5 O), In at 2.05 Å (5 O)", "Bader_charge_e": -1.24, "electron's_potential_energy_over_the_mean_at_O_eV": 0.5, "atoms_within_3.5_Å_xyz": "O 0.00 0.00 0.00; Zn 0.02 -0.96 -1.76; In 0.76 1.89 -0.16; In -1.95 -0.48 0.44; O -1.44 -2.16 -0.82; O -1.28 0.46 -2.54; O -0.68 -0.40 2.86; O 1.91 -0.13 2.34; O 1.58 0.30 -2.62; Ga 0.82 -1.58 2.59; O -1.12 2.92 -0.62; Zn 0.54 1.14 2.94; O 1.03 2.68 1.75; O 0.81 -2.94 1.41; O 3.02 1.69 -0.22"}, "cell's_gap_eV": {"r²SCAN": 1.27, "HSE06": 2.42, "DD-PBE0": 3.67, "HISS": 3.29, "HSE06, relaxed": 2.49}, "calculated_static_permittivity_in_the_correction": 10.0, "charges": [{"charge": "+2", "starting_structures": "28, of which 2 went to another place or bonding", "film's_change": {"furthest_move": "O by 1.54 Å", "move_over_0.5_Å": "5 O, 4 Zn and 2 In", "bonds_broken": "3 In–O and 4 Zn–O", "bonds_made": "2 In–O and 4 Zn–O"}, "atoms_within_3.5_Å_xyz": "O -1.07 1.48 -0.06; In -1.87 -0.31 0.62; In 0.99 1.87 -0.12; Zn -0.11 -0.93 -2.10; O -1.28 -1.85 -0.77; O 1.31 0.60 -1.95; O -0.71 -0.37 2.65; O 1.87 -0.10 2.09; Ga 0.86 -1.57 2.56; Zn 0.56 1.17 2.89; O -1.28 0.46 -2.89; O 0.83 -2.91 1.37; O 1.13 2.72 1.77", "formation_energy_eV": {"r²SCAN": 2.76, "HSE06": 2.97, "DD-PBE0": 4.09, "HISS": 4.01, "HSE06, relaxed": 3.06}, "of_which_the_images'_correction_in_r²SCAN_eV": 0.52}, {"charge": "+1", "starting_structures": "2, of which 1 gave electrons to the conduction band", "trapped_electrons": {"of_the_highest_filled_level": "In with 5 O has 24% (and gains 0.37 e), In with 5 O has 12% (and gains 0.18 e)", "closest_of_those_metals": "In–In at 3.60 Å, against 3.64 in the perfect film"}, "film's_change": {"furthest_move": "O by 0.68 Å", "move_over_0.5_Å": "1 O and 1 Zn", "bonds_broken": "1 Zn–O", "bonds_made": "1 In–O and 1 Zn–O"}, "trapped_electrons'_Kohn–Sham_level_eV": {"r²SCAN": -0.75, "HSE06": -1.28, "DD-PBE0": -2.34, "HISS": -1.79, "HSE06, relaxed": -1.31}, "formation_energy_eV": {"r²SCAN": 3.46, "HSE06": 3.59, "DD-PBE0": 4.23, "HISS": 4.43, "HSE06, relaxed": 3.64}, "of_which_the_images'_correction_in_r²SCAN_eV": 0.16}, {"charge": "0", "starting_structures": "38, of which 9 gave electrons to the conduction band", "trapped_electrons": {"of_the_highest_filled_level": "In with 4 O has 20% (and gains 0.62 e), In with 4 O has 16% (and gains 0.48 e)", "closest_of_those_metals": "In–In at 2.93 Å, against 3.64 in the perfect film"}, "film's_change": {"furthest_move": "Zn by 0.55 Å", "move_over_0.5_Å": "1 Zn and 1 In", "bonds_broken": "1 In–O and 1 Zn–O", "bonds_made": "1 Zn–O"}, "atoms_within_3.5_Å_xyz": "In -1.49 -0.28 0.64; In 0.57 1.65 -0.12; Zn -0.06 -1.05 -1.98; O -1.33 -1.98 -0.78; O 1.45 0.25 -2.28; O -1.30 0.43 -2.56; O -0.61 -0.39 2.90; O 1.93 -0.18 2.27; O -1.19 2.91 -0.64; Ga 0.89 -1.63 2.63; Zn 0.67 1.15 2.98; O 0.79 -2.91 1.37; O 0.99 2.66 1.71; O 3.04 1.61 -0.10", "trapped_electrons'_Kohn–Sham_level_eV": {"r²SCAN": -1.03, "HSE06": -1.69, "DD-PBE0": -2.77, "HISS": -2.25, "HSE06, relaxed": -1.81}, "formation_energy_eV": {"r²SCAN": 2.94, "HSE06": 2.72, "DD-PBE0": 2.83, "HISS": 3.14, "HSE06, relaxed": 2.73}}], "level_(+2/0)_from_the_conduction_edge_eV": {"r²SCAN": 0.09, "HSE06": -0.13, "DD-PBE0": -0.63, "HISS": -0.44, "HSE06, relaxed": -0.17}, "stable_charge_at_the_conduction_edge,_before_any_hop": {"r²SCAN": "+2", "HSE06": "0", "DD-PBE0": "0", "HISS": "0", "HSE06, relaxed": "0"}, "those_methods_agree_on_it": false, "levels_with_every_charge_at_the_chosen_site_eV": {"(+2/+1)": {"r²SCAN": 0.7, "HSE06": 0.61, "DD-PBE0": 0.14, "HISS": 0.42, "HSE06, relaxed": 0.58}, "(+1/0)": {"r²SCAN": -0.52, "HSE06": -0.87, "DD-PBE0": -1.41, "HISS": -1.29, "HSE06, relaxed": -0.91}}, "correlation_energy_U_there,_the_second_electron's_level_less_the_first's_eV": {"r²SCAN": -1.21, "HSE06": -1.49, "DD-PBE0": -1.55, "HISS": -1.72, "HSE06, relaxed": -1.49}, "notes": ["At charge +2, the film doesn't go back once the defect is undone, but in r²SCAN stays 0.22 eV over where it began."], "note_on_the_runs": "A run of rough relaxations has up to four, with the time of all and the steps of the longest.", "run_times": ["rough r²SCAN relaxations of a search, in our DFT code, 35 runs (167 to 168 atoms): 63 to 603 s each on 8 vCPUs (AMD EPYC, Intel Xeon).", "relaxations with a learned potential, and not DFT, 2 runs (167 atoms): 6 to 7 s each on one shared H100.", "r²SCAN relaxation and single point, in our DFT code, 5 runs (167 to 168 atoms): 200 to 405 s each on 8 vCPUs (AMD EPYC, Intel Xeon).", "single points in HSE06, DD-PBE0, HISS, with the search for lower states, in our DFT code, 4 runs (167 to 168 atoms): 42 to 148 s each on one H200.", "HSE06 relaxation and single point, in our DFT code, 4 runs (167 to 168 atoms): 24 to 55 s each on one H200.", "the molecule O₂ in each method, in our DFT code (2 atoms): 46 s on one H200.", "r²SCAN force constants by finite differences, in our DFT code (168 atoms): 245 s on 8 vCPUs (AMD EPYC).", "single points in r²SCAN, HSE06, DD-PBE0, HISS, with the search for lower states, in our DFT code (168 atoms): 124 s on one H200.", "single points in HSE06, with the search for lower states, in our DFT code (168 atoms): 39 s on one H200."]}